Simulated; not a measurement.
{"formula": "K2ZrSi3O9·H2O", "space_group": "P2_12_12_1", "property": "electric field gradients and quadrupole couplings", "method": {"name": "r²SCAN", "program": "dft", "known_error": "In our tests on 74 crystals, 83 quadrupole couplings of various elements lay typically 10% from the measured ones, and within 25% four times in five, though small ones can be far off."}, "notes": ["The gradients are for atoms at rest. Vzz is the tensor's principal value of largest size. A coupling is the size of eQVzz/h, for the isotope's tabulated quadrupole moment Q (Stone, IAEA, INDC(NDS)-0833, 2021). A site's number counts its element's sites in the structure's order.", "Our tests had no ²H. Where water or a CH₃, NH₃ or NH₄ group turns, a measured coupling is an average, and can be far smaller.", "The remaining notes are on the crystal's structure and ground state.", "The gap in r²SCAN is typically 20 to 30% too narrow, by our tests."], "caution": "Some of these results are doubtful; see the notes after them.", "values": {"sites": {"K1": {"Vzz_1e21_V_per_m2": 2.27, "asymmetry": 0.95, "Vzz_axis": "at 83° to its shortest bond (to O)", "isotope": "39K", "quadrupole_coupling_size_MHz": 3.3, "highest_NQR_line_MHz": 1.88}, "K2": {"Vzz_1e21_V_per_m2": -1.48, "asymmetry": 0.98, "isotope": "39K", "quadrupole_coupling_size_MHz": 2.15, "highest_NQR_line_MHz": 1.24}, "Zr": {"Vzz_1e21_V_per_m2": -2.15, "asymmetry": 0.66, "isotope": "91Zr", "quadrupole_coupling_size_MHz": 9.16, "highest_NQR_line_MHz": 2.57}, "H1": {"Vzz_1e21_V_per_m2": 3.46, "asymmetry": 0.12, "isotope": "2H", "quadrupole_coupling_size_MHz": 0.239, "highest_NQR_line_MHz": 0.187}, "H2": {"Vzz_1e21_V_per_m2": 3.22, "asymmetry": 0.14, "isotope": "2H", "quadrupole_coupling_size_MHz": 0.222, "highest_NQR_line_MHz": 0.174}, "Si1": {"Vzz_1e21_V_per_m2": -1.97, "asymmetry": 0.71}, "Si2": {"Vzz_1e21_V_per_m2": -2.11, "asymmetry": 0.91}, "Si3": {"Vzz_1e21_V_per_m2": -2.63, "asymmetry": 0.54}, "O1": {"Vzz_1e21_V_per_m2": 4.62, "asymmetry": 0.15, "isotope": "17O", "quadrupole_coupling_size_MHz": 2.86, "highest_NQR_line_MHz": 0.854}, "O2": {"Vzz_1e21_V_per_m2": 7.59, "asymmetry": 0.44, "isotope": "17O", "quadrupole_coupling_size_MHz": 4.7, "highest_NQR_line_MHz": 1.36}, "O3": {"Vzz_1e21_V_per_m2": 4.26, "asymmetry": 0.26, "isotope": "17O", "quadrupole_coupling_size_MHz": 2.64, "highest_NQR_line_MHz": 0.781}, "O4": {"Vzz_1e21_V_per_m2": 4.52, "asymmetry": 0.18, "isotope": "17O", "quadrupole_coupling_size_MHz": 2.8, "highest_NQR_line_MHz": 0.833}, "O5": {"Vzz_1e21_V_per_m2": 4.22, "asymmetry": 0.25, "isotope": "17O", "quadrupole_coupling_size_MHz": 2.61, "highest_NQR_line_MHz": 0.774}, "O6": {"Vzz_1e21_V_per_m2": -12.8, "asymmetry": 0.84, "isotope": "17O", "quadrupole_coupling_size_MHz": 7.95, "highest_NQR_line_MHz": 2.16}, "O7": {"Vzz_1e21_V_per_m2": 7.23, "asymmetry": 0.4, "isotope": "17O", "quadrupole_coupling_size_MHz": 4.47, "highest_NQR_line_MHz": 1.3}, "O8": {"Vzz_1e21_V_per_m2": 7.4, "asymmetry": 0.43, "isotope": "17O", "quadrupole_coupling_size_MHz": 4.58, "highest_NQR_line_MHz": 1.33}, "O9": {"Vzz_1e21_V_per_m2": 4.94, "asymmetry": 0.24, "isotope": "17O", "quadrupole_coupling_size_MHz": 3.06, "highest_NQR_line_MHz": 0.907}, "O10": {"Vzz_1e21_V_per_m2": 4.39, "asymmetry": 0.59, "isotope": "17O", "quadrupole_coupling_size_MHz": 2.72, "highest_NQR_line_MHz": 0.769}}}, "structure": {"cell": {"a": 7.187, "b": 10.27, "c": 13.339}, "sites": [["K", "4a", 0.134, 0.2183, 0.3682], ["K", "4a", 0.2155, 0.072, 0.0778], ["Zr", "4a", 0.2387, 0.5507, 0.2922], ["H", "4a", 0.0394, 0.1545, 0.6193], ["H", "4a", 0.1709, 0.2683, 0.593], ["Si", "4a", -0.0006, 0.177, 0.8282], ["Si", "4a", 0.0875, 0.865, 0.3344], ["Si", "4a", 0.2275, 0.4693, 0.0498], ["O", "4a", 0.0066, 0.9463, 0.2409], ["O", "4a", 0.0131, 0.414, 0.0609], ["O", "4a", 0.0365, 0.3302, 0.8157], ["O", "4a", 0.0638, 0.7107, 0.3166], ["O", "4a", 0.097, 0.616, 0.7702], ["O", "4a", 0.1289, 0.1828, 0.5684], ["O", "4a", 0.1372, 0.656, 0.575], ["O", "4a", 0.1931, 0.0993, 0.8549], ["O", "4a", 0.226, 0.4824, 0.4387], ["O", "4a", 0.2459, 0.4196, 0.6347]], "relaxed_in": "r²SCAN", "starting_structure": "a calculated one from the Materials Project"}, "ground_state": {"method": "r²SCAN", "program": "dft", "energy_above_hull_meV_per_atom": 0, "magnetic_order": "none"}, "notes_on_the_results": {"notes": ["Where the asymmetry is near 1, Vzz's sign and axis say little."]}, "run_times": {"this_property": ["r²SCAN single point with electric field gradients (72 atoms, 54 k-points): 50 s on 16 vCPUs (AMD EPYC)."]}}